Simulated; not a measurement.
{"formula": "Sr3TaO6", "space_group": "P2_1/c", "property": "band gap", "method": {"name": "HSE06, without phonons or spin–orbit coupling", "program": "dft", "known_error": "We have no test on such magnets, and in our tests on 44 magnetic insulators of 3d metals HSE06 missed the measured gap by 0.7 eV on average."}, "notes": ["HSE06 with spin–orbit coupling isn't set up here for magnets.", "Spin–orbit coupling, which is left out, may change this gap.", "The remaining notes are on the crystal's structure and ground state.", "Without a U, r²SCAN can turn an insulating oxide or halide with moments into a metal.", "r²SCAN can give a metal moments that are too large, or that the real one lacks, and can choose the wrong order."], "caution": "The crystal's structure or ground state is in some doubt; see the notes after the results.", "structure": {"cell": {"a": 5.888, "b": 6.158, "c": 10.215, "beta": 124.6}, "sites": [["Sr", "2a", 0, 0, 0], ["Sr", "4e", 0.2227, 0.0535, 0.7415], ["Ta", "2d", 0.5, 0, 0.5], ["O", "4e", 0.1799, 0.1771, 0.4525], ["O", "4e", 0.2587, 0.7358, 0.4293], ["O", "4e", 0.3917, 0.0537, 0.2792]], "relaxed_in": "r²SCAN", "starting_structure": "a calculated one from the Alexandria database"}, "values": {"band_gap_eV": 0.35, "gap_type": "direct", "valence_top_at": "Γ", "conduction_bottom_at": "Γ", "least_direct_gap_eV": 0.35, "band_gap_with_spin_orbit_eV": null, "sizes_of_the_largest_moments_within_atomic_spheres_μB": {"O": 0.26}}, "ground_state": {"method": "r²SCAN", "program": "dft", "energy_above_hull_meV_per_atom": 83, "band_gap_eV": 0.0, "band_gap_with_spin_orbit_eV": 0.0, "magnetic_order": "ferromagnetic", "kind_of_order_is_decided_in_this_method": false}, "notes_on_the_results": {"notes": ["Both edges belong to the minority spin.", "The remaining notes are on the crystal's structure and ground state.", "The magnetic order is undecided, since the lowest states are too close to rank with confidence."]}, "run_times": {"this_property": ["HSE06 single point with band energies, 3 runs (20 atoms, 60 k-points, spin-polarised): from 8.2 min (bands at 7 k-points) to 9.2 min (bands at 5 k-points) on 16 vCPUs (AMD EPYC), summing to 26 min.", "PBEsol+U single point (20 atoms, 8 k-points, spin-polarised): 8 s on 4 vCPUs (AMD EPYC).", "HSE06 single point (20 atoms, 60 k-points, spin-polarised): 6.2 min on 16 vCPUs (AMD EPYC).", "Together these used 8.7 vCPU-hours."]}}